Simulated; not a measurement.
{"formula": "RhSbO4", "space_group": "Pnc2", "property": "spin–orbit splittings at the band edges", "method": {"name": "r²SCAN with spin–orbit coupling", "program": "dft", "known_error": "In our tests on 11 semiconductors with no atom heavier than tellurium, r²SCAN's split-off energies were typically 5% under the measured ones (in Carrier and Wei, arXiv:cond-mat/0403409), while its gaps are usually too narrow, and its spin splittings have had only one test against measurement (Sakano et al., arXiv:1205.3005)."}, "notes": ["The bands, and so the gap, were made self-consistent with spin–orbit coupling, with no atom moved.", "Coordinates of k are in the reciprocal axes of the conventional cell."], "caution": "Some of these results are doubtful; see the notes after them.", "structure": {"cell": {"a": 5.131, "b": 4.571, "c": 5.627}, "sites": [["Rh", "2a", 0, 0, 0], ["Sb", "2b", 0.5, 0, 0.3068], ["O", "4c", 0.1824, 0.2358, 0.2519], ["O", "4c", 0.3333, 0.7335, 0.5382]], "relaxed_in": "r²SCAN", "starting_structure": "a calculated one from the Alexandria database"}, "values": {"r²SCAN_gap_without_the_coupling_eV": 1.03, "r²SCAN_gap_with_the_coupling_eV": 1.0, "valence_top_at": "near k = (0.25, 0, 0)", "conduction_bottom_at": "near k = (0.48, 0.5, 0.5)", "valence_spin_splitting_meV": 9, "conduction_spin_splitting_meV": 19, "conduction_spin_splitting_coefficient_α_eV_Å": 0.38}, "ground_state": {"method": "r²SCAN", "program": "dft", "energy_above_hull_meV_per_atom": 20, "magnetic_order": "none"}, "notes_on_the_results": {"notes": ["r²SCAN's gap with the coupling, 1.00 eV, is well under HSE06's with spin–orbit coupling, 2.44, which can make the spin splittings many times too large.", "Without the coupling, neither edge is a threefold level that lies clear of the other bands, so no split-off energy is given.", "Spins at the valence edge: the band's two branches lie 9.1 meV apart. The edge is a valley away from the k-points at which time reversal makes them meet, so it has no linear coefficient.", "Spins at the conduction edge: the band's two branches lie 19 meV apart. The edge lies 0.025 Å⁻¹ from the zone-boundary point k = (0.5, 0.5, 0.5), where time reversal makes them meet, and 5.3 meV lower than the band there. Near that point they part by 2αk, with a linear coefficient α of 0.38 eV Å along [1 0 0] and next to nothing across it. The spins keep mostly to one axis, along [0 1 0]. Their component along it makes up 100% of their squared length, with each direction of k weighted by its splitting squared. Rashba's pattern makes up 50% of the spins' squared length, with the same weights.", "The remaining notes are on the crystal's structure and ground state.", "The crystal lies 20 meV per atom above another structure of this formula, one from the Materials Project in space group I4_1md.", "In our tests on compounds of Rh, Ir, Pd, Pt or Au with oxygen or a halogen, so narrow a gap in r²SCAN was typically 45 to 65% narrower than HSE06's, which may itself be too wide."]}, "run_times": {"this_property": ["r²SCAN+SOC single point with band energies (12 atoms, 72 k-points, with a search for the band edges over many further k-points): 21 s on 16 vCPUs (AMD EPYC)."]}}